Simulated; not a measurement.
{"formula": "La2Al2I", "space_group": "P6_3/mmc", "property": "surface energy and work function", "of": {"face": "(0 0 0 1)", "terminations": ["I, with La at 2.31 Å beneath it as cut", "La, with Al at 1.99 Å beneath it as cut"]}, "method": {"name": "r²SCAN+rVV10 on a slab", "program": "dft", "known_error": "In our r²SCAN tests, work functions were 0.2 eV too low on average and up to 0.7 (37 faces of 16 crystals), and five elements' mean surface energies within 21% of measurement; compounds' are untested."}, "notes": ["The surface stress is rough: in our test on one face of a metal, it went from 0.8 to 1.9 N/m with the mesh and the thickness.", "The cut breaks 18.0 La–I (3.43 Å) bonds per nm², for the two new faces together.", "The slab's two sides differ, so its energy and stress are their means, and any pair of numbers is in the order of the terminations.", "The slab is bare and stoichiometric. A learned potential (PET-OMat) chose its cut and starting positions, from which r²SCAN+rVV10 relaxed it, with its middle held. A reconstruction may have been missed, and no other thickness was tried.", "The values leave out spin–orbit coupling."], "values": {"mean_surface_energy_J_per_m2": 0.7, "work_function_eV": [4.57, 3.11], "mean_tensile_surface_stress_averaged_over_directions_N_per_m": 0.1, "outer_atoms_move_out_from_slab_middle_A": [{"I": -0.1}, {"La": -0.02}]}, "structure": {"cell": {"a": 4.382, "c": 17.66}, "sites": [["La", "4e", 0, 0, 0.1192], ["Al", "4f", "1/3", "2/3", 0.5064], ["I", "2c", "1/3", "2/3", 0.25]], "relaxed_in": "r²SCAN+rVV10", "starting_structure": "a measured one from the Crystallography Open Database", "slab": {"atoms": 10, "thickness_A": 17.7, "surface_cell": {"a": 4.38, "b": 4.38, "gamma": 120.0}}}, "ground_state": {"method": "r²SCAN+rVV10", "program": "dft", "energy_above_hull_meV_per_atom": 0, "magnetic_order": "none"}, "notes_on_the_results": {"notes": ["Another cut of this face gives 0.6 J/m²."]}, "run_times": {"this_property": ["The learned potential PET-OMat, first guess at the structure, which DFT may not use (10 atoms): 10 s on 4 vCPUs (AMD EPYC).", "The learned potential PET-OMat, screening and relaxations of candidate slabs, 3 runs (at most 112 atoms): from 37 s (1 face) to 2.2 min (14 faces) on 16 vCPUs (AMD EPYC), summing to 3.5 min.", "r²SCAN+rVV10 relaxation in a fixed cell, 5 runs (cell with vacuum): from 1.8 min (10 atoms, 81 k-points, 3 steps) to 6.4 min (30 atoms, 18 k-points, 5 steps) on 16 vCPUs (Intel Xeon), summing to 20 min.", "r²SCAN+rVV10 single point, 9 runs: from 13 s (10 atoms, 676 k-points) to 2.6 min (30 atoms, 39 k-points, cell with vacuum) on 16 vCPUs, summing to 8.2 min.", "Together these used 8.4 vCPU-hours.", "These runs were for 5 cuts of its faces together."]}}